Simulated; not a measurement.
{"formula": "Sr5Sn2As6", "space_group": "Pbam", "property": "lattice thermal conductivity", "of": {"temperature_K": 600}, "method": {"name": "the phonons' Boltzmann equation with three-phonon, four-phonon and isotope scattering, and wave-like tunnelling between branches, on forces from r²SCAN+rVV10", "program": "The DFT code, phono3py 4.13 and FourPhonon 1.3, with our own scripts for the force constants", "known_error": "In our test of r²SCAN near 300 K on 44 crystals that are bonded in three dimensions, it lay typically 13% above single crystals' measured values and 50% above polycrystals', and one in ten was off by a factor of 2."}, "notes": ["The conductivity is a mean over directions, for the perfect lattice as it is at 0 K, whether or not that survives to this temperature.", "The force constants were fitted to the forces in 54 randomly displaced supercells, with Born charges found by perturbation theory with r²SCAN.", "The strongest bonds set the cubic forces' share, which says little of a loosely held atom.", "The carriers' medians are weighted by the heat that each mode carries, and that of the free path needn't be the product of the other two. These medians follow whichever modes still carry the heat, so more scattering can raise them.", "Branches are counted from the lowest at each wavevector.", "The phonons' mesh has 195 wavevectors, and a listed mode's share of the heat is that of all its equivalent wavevectors together. The modes nearest Γ also stand for the longer waves that the mesh misses, so their shares, and those of the lowest frequencies, depend on the mesh.", "Tunnelling between branches is in the conductivity, and is left out of the shares of the heat and of the medians.", "An element's sites are numbered in the order in which the structure lists them.", "Wavevectors q are in the reciprocal axes of the conventional cell.", "The values leave out spin–orbit coupling."], "caution": "The crystal's structure or ground state is in some doubt; see the notes after the results.", "structure": {"cell": {"a": 12.466, "b": 14.123, "c": 4.248}, "sites": [["Sr", "2a", 0, 0, 0], ["Sr", "4g", 0.1213, 0.2417, 0], ["Sr", "4g", 0.1293, 0.5681, 0], ["Sn", "4h", 0.2143, 0.8955, 0.5], ["As", "4g", 0.1315, 0.8039, 0], ["As", "4h", 0.0768, 0.397, 0.5], ["As", "4h", 0.1702, 0.0774, 0.5]], "relaxed_in": "r²SCAN+rVV10", "starting_structure": "a measured one from the Crystallography Open Database"}, "values": {"conductivity_W_per_m_K": 1.0, "conductivity_by_axis_W_per_m_K": {"a": 0.77, "b": 0.76, "c": 1.5}, "isotopically_pure_conductivity_W_per_m_K": 1.0, "conductivity_in_100_nm_grains_W_per_m_K": 0.85, "conductivity_by_axis_within_one_100_nm_grain_W_per_m_K": {"a": 0.63, "b": 0.64, "c": 1.3}, "frequency_below_which_heat_is_carried_in_100_nm_grains_cm-1": {"50%": 46, "90%": 106}, "percent_of_heat_by_the_lowest_three_branches_in_100_nm_grains": 48, "lattice_thermal_diffusivity_mm2_per_s": 0.7, "isochoric_heat_capacity_MJ_per_m3_K": 1.43, "heat_carriers": {"median_free_path_nm": 11, "median_speed_km_per_s": 2.1, "median_lifetime_ps": 5.1, "percent_of_heat_capacity_that_carries_half_the_heat": 0.97}, "frequency_below_which_heat_is_carried_cm-1": {"50%": 39, "90%": 99}, "percent_of_heat_by_frequency_cm-1": {"0 to 20": 10, "20 to 40": 41, "40 to 60": 21, "60 to 80": 10, "80 to 100": 8, "100 to 120": 4, "120 to 140": 2, "over 140": 4}, "percent_of_heat_by_branch": {"1": 14, "2": 25, "3": 15, "4": 6, "5": 7, "6": 2, "7 to 78": 31}, "modes_that_carry_the_most_heat": [{"branch": 3, "at": "q = (0, 0, 1/13)", "equivalent_wavevectors": 2, "frequency_cm-1": 26, "speed_km_per_s": 4.2, "lifetime_ps": 26, "percent_of_heat": 5.3}, {"branch": 2, "at": "q = (1/5, 0, 0)", "equivalent_wavevectors": 2, "frequency_cm-1": 14, "speed_km_per_s": 2.6, "lifetime_ps": 58, "percent_of_heat": 3.9}, {"branch": 2, "at": "q = (1/5, 1/3, 1/13)", "equivalent_wavevectors": 8, "frequency_cm-1": 28, "speed_km_per_s": 2.4, "lifetime_ps": 14, "percent_of_heat": 3.2}, {"branch": 2, "at": "q = (0, 1/3, 0)", "equivalent_wavevectors": 2, "frequency_cm-1": 20, "speed_km_per_s": 2.5, "lifetime_ps": 25, "percent_of_heat": 2.7}, {"branch": 3, "at": "q = (1/5, 0, 1/13)", "equivalent_wavevectors": 4, "frequency_cm-1": 31, "speed_km_per_s": 3.7, "lifetime_ps": 7.6, "percent_of_heat": 2.1}, {"branch": 5, "at": "q = (1/5, 1/3, 0)", "equivalent_wavevectors": 4, "frequency_cm-1": 39, "speed_km_per_s": 3.5, "lifetime_ps": 7.0, "percent_of_heat": 2.1}, {"branch": 1, "at": "q = (1/5, 0, 1/13)", "equivalent_wavevectors": 4, "frequency_cm-1": 20, "speed_km_per_s": 2.4, "lifetime_ps": 17, "percent_of_heat": 2.0}, {"branch": 2, "at": "q = (1/5, 0, 1/13)", "equivalent_wavevectors": 4, "frequency_cm-1": 20, "speed_km_per_s": 2.5, "lifetime_ps": 15, "percent_of_heat": 1.9}], "heat_capacity_weighted_anharmonic_linewidth_percent_of_frequency": 3.5, "cubic_forces_at_classical_thermal_displacements_percent_of_harmonic": 28, "four_phonon_percent_of_heat_carrying_phonons_scattering": 9, "tunnelling_percent_of_conductivity": 19}, "ground_state": {"method": "r²SCAN+rVV10", "program": "dft", "energy_above_hull_meV_per_atom": 0, "magnetic_order": "none"}, "notes_on_the_results": {"notes": ["The conductivity would be 9% higher without four-phonon scattering, and 1% lower in the relaxation-time approximation.", "Our own correction for the longest sound waves, which phono3py's mesh samples poorly, gives 12% of the conductivity.", "The grains' walls are taken to scatter every phonon. The conductivity in grains includes 0.20 W/(m K) of tunnelling, which was calculated again with the walls' scattering added to the modes' widths. The values by axis within one grain include tunnelling.", "Tunnelling isn't calculated again for the mean values without four-phonon scattering and with one isotope of each element, but is held at 0.20 W/(m K).", "By the fitted force constants, the lowest optical mode at Γ is 40 cm⁻¹, moving the atoms mostly along c, with 36% of its kinetic energy on As (19% on As1 and 11% on As2), 34% on Sr (19% on Sr2 and 15% on Sr3) and 30% on Sn; and the lowest mode of the waves that double the cell, at q = (0, 1/2, 0), is 26 cm⁻¹, moving the atoms mostly along c, with 39% of its kinetic energy on Sr (16% on Sr3 and 15% on Sr2), 38% on As (14% on As1 and 13% on As2) and 23% on Sn. Under 40 cm⁻¹ the fit can be off by tens of cm⁻¹, and can hide a weak instability. A mode can be low because its atoms are heavy, so these shares needn't show which atom is held most loosely.", "A separate calculation of its harmonic spectrum, by frozen waves, found no imaginary mode at its own wavevectors.", "The remaining notes are on the crystal's structure and ground state.", "In r²SCAN+rVV10, a gap as narrow as this crystal's is often half the real one, or less."]}, "run_times": {"this_property": ["Drawing of randomly displaced supercells: 1 s on 4 vCPUs (AMD EPYC).", "r²SCAN+rVV10 single point, 58 runs: from 30 s (78 atoms, 2×2×2 k-mesh) to 3.2 min (130 atoms, 18 k-points) on 16 vCPUs, summing to 84 min.", "r²SCAN DFPT permittivity and Born charges with their ground state (26 atoms, 81 k-points, further k-points of its own for the field's response): 5.6 min on 16 vCPUs (Intel Xeon).", "phono3py and FourPhonon, phonon Boltzmann transport with three-phonon scattering and randomly sampled four-phonon processes, after a fit of force constants to given forces (26 atoms, 195 three-phonon q-points): 5.9 min on 16 vCPUs (AMD EPYC).", "Together these used 26 vCPU-hours."]}}